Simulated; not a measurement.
{"formula": "PrAuBi2", "space_group": "P4/nmm", "property": "Bader charges", "method": {"name": "r²SCAN+rVV10, with Bader's analysis of the density", "program": "our DFT code", "known_error": "In our tests on ten compounds of lanthanides with 4f in the core, our DFT code's charge on the lanthanide was 0.03 to 0.08 e higher than VASP's, and no other element's differed by more."}, "notes": ["Sites are numbered by element in the order of the structure's list, and are given only where an element's atoms differ by 0.05 e or more.", "A Bader charge is not an oxidation state: in a salt it's usually smaller, and in an alloy it also counts how the atoms share the space.", "Our own script averages the atoms' charges, and gives any maximum of the density on a bond between two like atoms of a non-metal or metalloid to those atoms.", "Electrons between the atoms, as in an electride, count as an atom's unless the density has a maximum there.", "The values leave out spin–orbit coupling.", "The remaining notes are on the crystal's structure and ground state.", "Pr is calculated as trivalent, with its 4f electrons held in the core, so their moment and levels are left out. Its PAW file is pslibrary's, regenerated with an added f projector that was set by agreement with VASP.", "The ground state's values with spin–orbit coupling are our DFT code's without it, plus the changes that VASP finds in r²SCAN, since our DFT code can't add it with our PAW files that hold 4f electrons in the core."], "structure": {"origin_choice": 2, "cell": {"a": 4.633, "c": 10.088}, "sites": [["Pr", "2c", 0.25, 0.25, 0.238], ["Au", "2a", 0.75, 0.25, 0], ["Bi", "2b", 0.75, 0.25, 0.5], ["Bi", "2c", 0.25, 0.25, 0.8166]], "relaxed_in": "r²SCAN+rVV10", "starting_structure": "a calculated one from the Materials Project"}, "values": {"mean_charges_e": {"Pr": 1.51, "Au": -0.72, "Bi": -0.39}, "charges_of_unlike_sites_e": {"Bi1": -0.53, "Bi2": -0.25}, "mean_basin_volumes_Å3": {"Pr": 21.7, "Au": 23.7, "Bi": 31.4}}, "ground_state": {"method": "r²SCAN+rVV10", "program": "our DFT code", "energy_above_hull_meV_per_atom": 52, "magnetic_order_without_4f_moments": "none"}, "run_times": {"this_property": ["Our DFT code, r²SCAN+rVV10 single point with Bader charges (8 atoms, 432 k-points): 33 s on 4 vCPUs (AMD EPYC)."]}}